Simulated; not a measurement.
{"formula": "Sn2Te3", "space_group": "P-1", "property": "spin–orbit splittings at the band edges", "method": {"name": "r²SCAN with spin–orbit coupling", "program": "dft", "known_error": "In our tests on 11 semiconductors with no atom heavier than tellurium, r²SCAN's split-off energies were typically 5% under the measured ones (in Carrier and Wei, arXiv:cond-mat/0403409), while its gaps are usually too narrow, and its spin splittings have had only one test against measurement (Sakano et al., arXiv:1205.3005)."}, "notes": ["The bands, and so the gap, were made self-consistent with spin–orbit coupling, with no atom moved.", "The crystal has an inversion, which with time reversal keeps every level twofold, so no band's spins are split.", "Coordinates of k are in the reciprocal axes of the conventional cell."], "caution": "The crystal's structure or ground state is in some doubt; see the notes after the results.", "structure": {"cell": {"a": 6.536, "b": 6.545, "c": 9.506, "alpha": 106.15, "beta": 92.22, "gamma": 117.97}, "sites": [["Sn", "2i", 0.0156, 0.2042, 0.3588], ["Sn", "2i", 0.2259, 0.7022, 0.1549], ["Te", "2i", 0.1669, 0.3176, 0.6986], ["Te", "2i", 0.2327, 0.0517, 0.0086], ["Te", "2i", 0.4536, 0.8499, 0.5877]], "relaxed_in": "r²SCAN+rVV10", "starting_structure": "a calculated one from the Alexandria database"}, "values": {"r²SCAN_gap_without_the_coupling_eV": 0.11, "r²SCAN_gap_with_the_coupling_eV": 0.11, "valence_top_at": "near k = (−0.16, 0.11, 0.47)", "conduction_bottom_at": "zone-boundary point k = (0.5, −0.5, 0)", "valence_spin_splitting_meV": 0, "valence_spin_splitting_coefficient_α_eV_Å": 0, "conduction_spin_splitting_meV": 0, "conduction_spin_splitting_coefficient_α_eV_Å": 0}, "ground_state": {"method": "r²SCAN+rVV10", "program": "dft", "energy_above_hull_meV_per_atom": 91, "magnetic_order": "none"}, "notes_on_the_results": {"notes": ["Without the coupling, neither edge is a threefold level that lies clear of the other bands, so no split-off energy is given.", "The remaining notes are on the crystal's structure and ground state.", "The crystal's relaxation began in space group P1 with 10 atoms in the primitive cell, and ended within 0.03 Å of the higher symmetry of space group P-1.", "Another structure of this formula, one from Alexandria in space group R-3m, lies 91 meV per atom below the crystal.", "In r²SCAN+rVV10, a gap as narrow as this crystal's is often half the real one, or less."]}, "run_times": {"this_property": ["r²SCAN single point (10 atoms, 32 k-points): 8 s on 4 vCPUs (AMD EPYC).", "r²SCAN single point (10 atoms, 120 k-points): 14 s on 16 vCPUs (Intel Xeon).", "r²SCAN single point with band energies, 4 runs (10 atoms, 80 k-points): from 14 s (bands at 15 k-points) to 45 s (bands at 196 k-points) on 16 vCPUs (Intel Xeon), summing to 97 s.", "r²SCAN+SOC single point with band energies (10 atoms, 48 k-points, with a search for the band edges over many further k-points): 44 s on 16 vCPUs (Intel Xeon).", "Together these used 42 vCPU-minutes."]}}